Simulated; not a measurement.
{"formula": "AgBiF4", "space_group": "P4/mmm", "property": "point defect", "of": {"defect": "interstitial H"}, "method": {"name": "HSE06 supercell at one k-point, with the atoms held where r²SCAN left them after a search in PBEsol, and corrected for its size", "program": "VASP 6.6.1, with our DFT code for the band gap and the permittivities, and pydefect 0.10.1 for the correction", "known_error": "Hydrogen's levels were 0.09 eV from measured ones on average in eight semiconductors, though in wide gaps it came out deep where a shallow state is also seen."}, "notes": ["Charges from +1 to −1 were calculated, in a supercell of 48 atoms whose images lie 9.8 Å apart. There, at one mean-value k-point, away from Γ, VASP relaxed ten defect structures with PBEsol, and then, with r²SCAN, the best at each charge that the defect held. A relaxation stops, often at its first step in the second functional, once it is predicted to gain under 4 meV more in the first or 8 meV in the second, and that gain is counted. One that runs out of steps may have up to 50 meV left. The size correction (after Kumagai and Oba) uses a static permittivity of 9 to 75 by axis.", "Only its likeliest places were calculated, so a lower one may have been missed. Only the nearest neighbours are listed, so longer bonds may be left out.", "In such a compound of Bi, HSE06's gap may be too wide as well as too narrow, and the levels' depths err with it.", "The remaining notes are on the crystal's structure and ground state.", "r²SCAN puts Cu's and Ag's filled d levels too high, so such a compound's gap is typically 1 to 2 eV too narrow, and can close.", "With spin–orbit coupling a gap in r²SCAN is usually too narrow, so it needn't be nearer the real one than the gap without."], "structure": {"cell": {"a": 3.957, "c": 5.816}, "sites": [["Ag", "1a", 0, 0, 0], ["Bi", "1d", 0.5, 0.5, 0.5], ["F", "4i", 0, 0.5, 0.2734]], "relaxed_in": "r²SCAN", "starting_structure": "a calculated one, made by putting other elements into a structure from the Materials Project or the Crystallography Open Database and relaxing it with the learned potential PET-OMat"}, "values": {"host_band_gap_eV": 3.81, "stable_charges": [1, -1], "transition_levels": [{"charges": "+1/-1", "above_valence_band_eV": 3.08, "below_conduction_band_eV": 0.73}]}, "ground_state": {"method": "r²SCAN", "program": "our DFT code", "energy_above_hull_meV_per_atom": 19, "magnetic_order": "none"}, "notes_on_the_results": {"notes": ["VASP then ran HSE06 on three of the defect's structures and on the perfect cell, with the atoms held. Those are the states that were stable in r²SCAN or might become so, and the hybrid hasn't tested any other charge. The valence-band top is the perfect cell's highest level, moved by r²SCAN's step from its k-point to the true top, and the gap of 3.8 eV is HSE06's by our DFT code. These values leave out spin–orbit coupling, which narrows the ground state's gap by 0.49 eV.", "As the Fermi level rises through the gap, the defect's charge goes from +1 to −1. (+1/−1) lies 3.08 eV above the valence-band top and 0.73 eV below the conduction-band bottom. It takes more than one electron at once (negative U), and there the charge 0 lies 0.73 eV higher by a hydrogen-like estimate.", "Counting from the valence-band top, the study from r²SCAN's energies, in the same gap, has (+1/−1) at 2.95 eV.", "At a charge of +1, it has 2 F at 1.11 to 1.16 Å. At a charge of −1, it has 1 Bi at 1.89 Å."]}, "run_times": {"this_property": ["Our DFT code, r²SCAN single point, 2 runs (6 atoms): 4 s (96 k-points) and 6 s (392 k-points) on 4 vCPUs (AMD EPYC).", "Our DFT code, HSE06 single point with band energies (6 atoms, 108 k-points, bands at 2 k-points): 16 s on 16 vCPUs (Intel Xeon).", "Our DFT code, r²SCAN single point with band energies (6 atoms, 216 k-points, bands at 4 k-points): 4 s on 4 vCPUs (AMD EPYC).", "Our DFT code, r²SCAN DFPT Γ-point phonons, permittivity and Born charges with their ground state (6 atoms, 150 k-points, further k-points of its own for the field's response): 51 s on 4 vCPUs (Intel Xeon).", "pydefect, finite-size charge corrections, 12 runs: 2 to 4 s each on 4 vCPUs (Intel Xeon), summing to 32 s.", "Its runs, timed or not, include those on the perfect crystal, and the semilocal search for the defect's structures."]}}